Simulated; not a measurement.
{"film": "amorphous La₂Si₂O₇", "guest": "Pd", "charge": "0", "method": "Plane-wave PAW DFT in our DFT code, at Γ, in fixed periodic cells with one added atom of the guest. Many starts were proposed by a learned potential, and r²SCAN found every structure here, with a cutoff of 330 eV, coarse grids and a held total spin. Energies are single points at those structures, with a free spin and the program's search for lower electronic states, in r²SCAN, r²SCAN+rVV10 and PBEsol at 570 eV, and in HSE06 and DD-PBE0 at 510 eV. (The cutoffs are smooth, and the program's warnings quote their upper ends, 10% higher.) Another method may prefer another site, spin or path than r²SCAN's. DD-PBE0 is PBE0 with 1/ε∞ of exact exchange, here 0.31. A full shell with a wide gap was tested for a magnetic state only in r²SCAN. There is no spin–orbit coupling, and no thermal or zero-point term. A cell's highest filled and lowest empty Kohn–Sham levels are given where they lie at the guest, shifted for its images, which can put them outside the gap.", "cells": "The film is modelled by 6 periodic cells, with no surface, which were chosen from 8 for a low energy, a wide gap and few dangling bonds. First the learned potential PET-MAD-S 1.6 quenched them from the melt at a median rate of about 70 K/ps, with springs to keep hot anions from pairing. r²SCAN, in an earlier build of our DFT code, then aged each by keeping whichever of over 100 local disturbances lowered it, and r²SCAN+rVV10 relaxed it to zero stress. This record uses 2 of them.", "check_against_measurements": "This film and charge haven't been checked. In the method's main check, which it missed, singly charged ions' barriers in SiO₂ and As₂Se₃ were about a quarter too low. Six looser comparisons were from 56% too low to 31% too high, and four disputed or doubtful measurements were missed by factors of 2 to 9.", "known_errors": "Cells' barriers scatter by a median 21% of their mean. A missed chain leaves a barrier too high, and a missed site too low. Searched twice as hard from another seed, 11 barriers under 2.8 eV moved by a mean of 7% (37% at worst). Higher ones are usually too high: 11 moved by a mean of 12% (39% at worst), mostly downwards. The RPA, at r²SCAN's structures, differed from 113 full shells' barriers by a mean of 4%, and VASP's r²SCAN from 14 barriers by 1%. In cells four times as large, 9 barriers at charge +1 moved by a mean of 1.4%, and 3 other saddles weren't found again. Real films have rarer and deeper traps, and other defects, than a few small cells do.", "film_alone": {"atoms_in_a_cell": {"La": 20, "O": 70, "Si": 20}, "density_g_per_cm3": 4.71, "r²SCAN_permittivity_at_Γ_as_a_median_of_three_cells": {"static": 13.55, "optical": 3.24}, "gap_at_Γ_eV": {"r²SCAN": 4.78, "r²SCAN+rVV10": 4.72, "PBEsol": 4.19, "HSE06": 6.01, "DD-PBE0": 7.32}}, "definitions": "A cell's barrier is the highest top on the lowest chain of hops found that takes the guest from its lowest site to a site at least 10 Å away, and counts from the lowest site. The search, in r²SCAN, pulled the guest from the low sites in many directions, ran elastic bands between some of them, converged the saddles that mattered, and relaxed to both sides of each. The other methods were run only at the first site and r²SCAN's one or two highest tops, so they can miss their own highest. It's that atom's own barrier, with no field and no other defect. The charge is the whole cell's, and the barrier has no correction for its images. The film's strain energy is that of its atoms as they stand, with the guest taken away, over the untouched film. Its lasting change compares the last site with the first, each emptied and relaxed. Two of the film's atoms count as bonded up to 0.33 Å over their covalent radii's sum, unless both are Si, Ge, B or P and they share two or more N, O or C neighbours. A bond is listed as broken or made only if their distance also changes by over 0.5 Å, and a metal's contacts with metals, Si or Ge aren't listed.", "this_charge's_mean_energy_over_the_stablest_at_mid-gap_eV": {"r²SCAN": 0.0, "HSE06": 0.02}, "mean_barrier_eV": {"r²SCAN": 1.62, "r²SCAN+rVV10": 1.64, "PBEsol": 1.5, "HSE06": 1.57, "DD-PBE0": 1.58}, "methods_spread_percent_of_r²SCAN's": 9, "methods_agree_on_the_cells'_order": true, "rates": {"about": "log₁₀ of the rate a second of such a move, from each method's mean barrier, with an assumed prefactor of 10¹³ a second, no field, and the film and the charge unchanged. An error of 0.2 eV is 1.5 powers of ten at 400 °C.", "100 °C": {"r²SCAN": -8.9, "r²SCAN+rVV10": -9.1, "PBEsol": -7.3, "HSE06": -8.2, "DD-PBE0": -8.3, "r²SCAN's_slowest_and_fastest_cells": [-10.2, -7.5]}, "400 °C": {"r²SCAN": 0.9, "r²SCAN+rVV10": 0.7, "PBEsol": 1.8, "HSE06": 1.2, "DD-PBE0": 1.2, "r²SCAN's_slowest_and_fastest_cells": [0.1, 1.6]}}, "by_cell": {"cell 1": {"search": "210 pulls and 16 bands met 73 sites and 12 converged saddles, in 6,751 force calls, of which the last 3,920 gained little or nothing.", "barrier_eV": {"r²SCAN": 1.52, "r²SCAN+rVV10": 1.53, "PBEsol": 1.47, "HSE06": 1.51, "DD-PBE0": 1.52}, "r²SCAN": {"lowest_site": {"film's_bonds_changed": {"broken": {"La–O": 2}, "made": {"La–O": 2}}, "neighbours_Å": "O 2.00, O 2.04, La 2.74", "guest's_Bader_charge_e": 0.02, "cell's_moment_μB": 0, "highest_filled_level": {"over_the_film's_valence_edge_eV": 1.66, "share_on_the_guest": 0.7}, "film's_strain_energy_eV": 0.94}, "highest_top": {"distance_from_the_lowest_site_Å": 3.0, "film's_bonds_changed_since_then": {"broken": {"La–O": 1}, "made": {"La–O": 3}}, "neighbours_Å": "O 2.12, O 2.29, Si 2.58, La 2.60, La 2.91", "guest's_Bader_charge_e": 0.05, "cell's_moment_μB": 0, "highest_filled_level": {"over_the_film's_valence_edge_eV": 1.45, "share_on_the_guest": 0.64}, "film's_strain_energy_eV": 1.01}, "hops": [{"neighbours_at_the_top_Å": "O 2.12, O 2.29, Si 2.58, La 2.60, La 2.91", "neighbours_there_Å": "O 2.14, O 2.17, La 2.84, La 2.97", "guest_moves_Å": 5.4, "film's_largest_move_Å": 0.8, "lesser_sites_passed": 2}, {"neighbours_at_the_top_Å": "O 2.24, O 2.32, O 2.58, La 2.85", "neighbours_there_Å": "O 2.03, O 2.09, La 2.80", "guest_moves_Å": 3.6, "film's_largest_move_Å": 0.9, "lesser_sites_passed": 2}, {"neighbours_at_the_top_Å": "O 2.13, O 2.26, La 2.66", "neighbours_there_Å": "O 2.10, O 2.16, La 2.83", "guest_moves_Å": 1.4, "film's_largest_move_Å": 0.5}, {"neighbours_at_the_top_Å": "O 2.16, O 2.43, O 2.50, La 2.94, La 3.24", "neighbours_there_Å": "O 2.12, O 2.12, La 2.88", "guest_moves_Å": 1.9, "film's_largest_move_Å": 0.9}], "film's_bonds_changed_at_the_end": {"broken": {"La–O": 2}, "made": {"La–O": 4}}, "lasting_change_in_the_film_eV": 0.0}}, "cell 2": {"search": "371 pulls and 21 bands met 101 sites and 36 converged saddles, in 10,816 force calls, of which the last 4,265 gained little or nothing.", "barrier_eV": {"r²SCAN": 1.72, "r²SCAN+rVV10": 1.75, "PBEsol": 1.54, "HSE06": 1.63, "DD-PBE0": 1.63}, "r²SCAN": {"lowest_site": {"film's_bonds_changed": {"broken": {"La–O": 7}, "made": {"La–O": 7}}, "neighbours_Å": "O 2.03, O 2.10, La 2.85", "guest's_Bader_charge_e": -0.03, "cell's_moment_μB": 0, "highest_filled_level": {"over_the_film's_valence_edge_eV": 1.38, "share_on_the_guest": 0.7}, "film's_strain_energy_eV": 0.24, "atoms_within_3.6_Å_of_the_guest_xyz": "O -0.25 1.90 -0.67; O 0.45 -2.05 0.08; La -0.42 0.64 -2.74; Si 0.59 -2.47 -1.50; O -0.40 -0.87 2.88; La 2.89 -1.14 0.25; O 1.84 -1.60 -2.06; La -1.44 -2.46 1.50; O 3.04 1.16 -0.45; O -0.67 -2.10 -2.46; La -2.31 2.56 0.13; Si 0.93 -0.15 3.33"}, "highest_top": {"distance_from_the_lowest_site_Å": 3.1, "film's_bonds_changed_since_then": {"broken": {"La–O": 9}, "made": {"La–O": 10}}, "neighbours_Å": "O 2.21, O 2.27, La 2.65, La 2.79", "guest's_Bader_charge_e": 0.06, "cell's_moment_μB": 0, "highest_filled_level": {"over_the_film's_valence_edge_eV": 1.77, "share_on_the_guest": 0.68}, "film's_strain_energy_eV": 1.07}, "hops": [{"neighbours_at_the_top_Å": "O 2.30, O 2.34, O 2.62, La 2.68, La 2.87", "next_site_eV": 0.8, "neighbours_there_Å": "O 2.13, O 2.15, La 2.84, La 2.90, La 2.94", "guest_moves_Å": 2.5, "film's_largest_move_Å": 1.4, "lesser_sites_passed": 3}, {"top_eV": 1.23, "neighbours_at_the_top_Å": "O 2.38, O 2.52, O 2.56, La 2.63, La 2.92", "next_site_eV": 0.08, "neighbours_there_Å": "O 2.02, O 2.11, La 3.42", "guest_moves_Å": 2.8, "film's_largest_move_Å": 1.0, "lesser_sites_passed": 2}, {"top_eV": 1.21, "neighbours_at_the_top_Å": "O 2.06, O 2.41, La 2.70, La 3.50", "next_site_eV": 0.32, "neighbours_there_Å": "O 2.04, O 2.12, La 2.85, La 3.08", "guest_moves_Å": 1.1, "film's_largest_move_Å": 2.1}, {"top_eV": 1.72, "neighbours_at_the_top_Å": "O 2.21, O 2.27, La 2.65, La 2.79", "next_site_eV": 1.16, "neighbours_there_Å": "O 2.15, O 2.37, O 2.37, La 2.75, La 3.44", "guest_moves_Å": 5.0, "film's_largest_move_Å": 1.9, "lesser_sites_passed": 5}, {"neighbours_at_the_top_Å": "O 2.15, O 2.36, O 2.45, La 2.55", "next_site_eV": 0.64, "neighbours_there_Å": "O 2.09, O 2.15, La 2.87, La 3.01", "guest_moves_Å": 4.8, "film's_largest_move_Å": 1.6, "lesser_sites_passed": 3}, {"top_eV": 1.0, "top_is": "a site with next to no barrier beside it", "neighbours_at_the_top_Å": "O 2.22, O 2.25, La 2.60, La 3.03", "next_site_eV": 1.0, "neighbours_there_Å": "O 2.22, O 2.25, La 2.60, La 3.03", "guest_moves_Å": 1.1, "film's_largest_move_Å": 0.5}], "film's_bonds_changed_at_the_end": {"broken": {"La–O": 9}, "made": {"La–O": 11}}, "lasting_change_in_the_film_eV": 0.11}}}, "run_times": ["further relaxations at one charge, in r²SCAN at the searches' cutoff, in our DFT code, 2 runs (111 atoms): 88 to 91 s each on one H100.", "a stretch of the search for hops, in r²SCAN at the searches' cutoff, in our DFT code, 2 runs (111 atoms): 978 to 1,781 s each on one H100.", "bands that could complete a lower chain, in r²SCAN at the searches' cutoff, in our DFT code, 2 runs (111 atoms): 38 to 43 s each on one H100.", "single points in r²SCAN, with the search for lower states, in our DFT code, 7 runs (110 to 111 atoms): 80 to 770 s each on 8 vCPUs (AMD EPYC 9755).", "single points in r²SCAN, then r²SCAN+rVV10, then PBEsol, with the search for lower states, in our DFT code, 5 runs (111 atoms): 338 to 378 s each on 8 vCPUs (AMD EPYC 9755).", "single points in HSE06, then DD-PBE0, with the search for lower states, in our DFT code, 5 runs (111 atoms): 33 to 44 s each on one H100.", "relaxations of the film with the guest taken out, in r²SCAN at the searches' cutoff, in our DFT code, 2 runs (110 atoms): 466 to 725 s each on 4 vCPUs (AMD EPYC 9755)."]}